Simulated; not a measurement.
{"formula": "Hf3Zr4Co2", "space_group": "C2/m", "property": "optical response and colour of a metal", "method": {"name": "r²SCAN", "program": "dft", "known_error": "In our tests on 21 metals, its reflectance near 633 nm missed the measured one by 4 percentage points in the median, but by 19 to 28 in copper, TiN and AuAl₂, and in an earlier test by 38 in VN."}, "notes": ["The spectrum is that of independent particles, without local fields or spin–orbit coupling. The free electrons' damping isn't calculated, but taken as 0.1 eV. The transitions between bands are smeared by 0.1 eV, and their lifetimes, which would smooth peaks and dips, are left out.", "A reflectance is a flat surface's at normal incidence, and the colour is that of its mirror reflection in daylight. They and ε are means over polarisations. The film is free-standing and has that mean ε, and the sunlight is AM1.5G. The sphere is far smaller than the wavelength, and a value for a range is a mean over photon energy. The dip is the lowest clear local minimum from 390 to 750 nm, and its place is only rough.", "The lowest plasmon is taken as the first energy at which ε₁ rises through zero with an ε₂ under 2, or under 5 if that zero is sharp. The strongest peak of energy loss can lie far higher. Over 8 eV ε₁ often grazes zero, so the plasmon can be many eV wide, and another zero could have counted. Its energy hasn't been tested against measurement.", "The remaining notes are on the crystal's structure and ground state.", "r²SCAN puts the magnetic metals Cr, Fe and Co too low in energy beside many of their compounds, so one that has been made can seem unstable, most of all where that element is among its competing phases."], "values": {"unscreened_plasma_energy_of_free_electrons_eV": 2.54, "least_unscreened_plasma_energy_over_polarisations_eV": 1.88, "polarisation_of_plasmon_and_onset": "in the direction in which the crystal conducts best", "lowest_plasmon_eV": 16.65, "interband_onset_eV": null, "reflectance_percent": {"450 nm": 51, "550 nm": 55, "633 nm": 55, "650 nm": 55}, "permittivity_at_633_nm": {"ε1": 0.58, "ε2": 22}, "dip_in_reflectance": {"wavelength_nm": 410, "reflectance_percent": 50}, "interband_ε2": {"0.5 eV": 90, "0.75 eV": 55, "1 eV": 36, "1.25 eV": 30, "1.5 eV": 28, "2 eV": 22, "3 eV": 16, "5 eV": 8.2}, "colour_CIELAB": {"L*": 79, "a*": -1, "b*": 3, "C*": 4}, "sunlight_absorbed_by_an_opaque_piece_percent": 41, "daylight_through_a_10_nm_film_percent": 21, "width_of_hyperbolic_range_eV": 0.0, "absorption_of_a_small_sphere_in_water_um2_per_um3": {"400 to 700 nm": 14, "700 to 1350 nm": 4.9}, "mean_interband_ε2_from_800_to_2500_nm": 44}, "structure": {"cell": {"a": 16.157, "b": 3.214, "c": 7.982, "beta": 116.86}, "sites": [["Hf", "2a", 0, 0, 0], ["Hf", "4i", 0.0761, 0, 0.694], ["Zr", "4i", 0.2353, 0, 0.1747], ["Zr", "4i", 0.3844, 0, 0.6182], ["Co", "4i", 0.386, 0, 0.0365]], "relaxed_in": "r²SCAN", "starting_structure": "a calculated one from the Alexandria database"}, "ground_state": {"method": "r²SCAN", "program": "dft", "energy_above_hull_meV_per_atom": 135, "magnetic_order": "none"}, "notes_on_the_results": {"notes": ["The free electrons' plasma energy is 2.54 eV (3.3 along b, 2.2 at 3° from a and 1.9 nearly perpendicular to the ab plane). The plasmon is given for light polarised in the direction in which the crystal conducts best. That polarisation's ε₁ first rises through zero at 1.34 eV, but with an ε₂ of 27 that is too damped to count as a plasmon. The lowest zero that is sharp, or has little loss, is the plasmon at 16.65 eV.", "For light polarised in the direction in which the crystal conducts best, the ε₂ of the transitions between bands is already over 1 at 0.3 eV, the lowest energy that is looked at, so no onset is given. A clear window, in which it stays under 1 just above the plasmon, is looked for only where the plasmon lies under 5 eV.", "At 633 nm, by axis, ε is −0.47 + 19i at 15° from a, 0.51 + 25i at 42° from c and 1.7 + 22i along b. Depending on the polarisation, the reflectance runs from 52 to 58%, a contrast of 7 points by the unrounded values.", "The absorption of a small sphere of it in water has no strong, clear peak between 0.5 and 5 eV, but rises to 64 μm² per μm³ by 5 eV. The sphere's plasmon needs ε₁ near −3.5 and a small ε₂.", "From 0.73 eV to 2.35 eV, ε₁ is negative for one polarisation and positive for another, and that is the widest of several such stretches. But to count as hyperbolic it has to be larger in size than ε₂ in both, and no such range is 0.05 eV wide. Within that stretch it comes nearest at 1.14 eV, where ε is −5.9 + 30i along b and 6.9 + 36i at 55° from a."]}, "run_times": {"this_property": ["r²SCAN single point with independent-particle optics (9 atoms, 320 k-points, 160-point k-mesh for the optics, 181 bands, k·p interpolation between the k-points): 3.4 min on 4 vCPUs (Intel Xeon)."]}}